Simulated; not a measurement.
{"formula": "Rb3PbNp2O9", "space_group": "P-3m1", "property": "effective masses", "method": {"name": "r²SCAN without spin–orbit coupling or phonons, as the bare bands' conductivity masses, averaged over each edge's carriers at 300 K", "program": "The DFT code and BoltzTraP2 26.3.1"}, "notes": ["A carrier's mass is the harmonic mean over directions.", "The distance to the next band is the least at one k-point, among the states within 0.1 eV of the edge.", "The moments are held in their order, which a real crystal may have lost at 300 K. Another order, even of nearly the same energy, can halve or double a heavy mass.", "Values are capped at 50 mₑ. A heavier mass is only rough, and the interpolation's noise can make it far too light.", "In reality an actinide's 5f bands are much changed by spin–orbit coupling and by correlation, which are left out, so the figures for any edge that is made of them are only a rough guide.", "The remaining notes are on the crystal's structure and ground state.", "A partly filled 5f shell has several states in r²SCAN, and a calculation can end in one that is up to 0.1 eV per atom above the lowest, with another gap and another ranking of the magnetic orders.", "The ground state's moments on neptunium are the spins alone, without the orbital moments that spin–orbit coupling brings. The real moments on neptunium, and their order, may be quite different, or they may vanish.", "r²SCAN puts the filled 5f levels of neptunium too high and the empty ones too low, so the real gap may be much wider than r²SCAN's, as it was by 1.5 to 2 eV in our tests of three dioxides.", "r²SCAN can choose the wrong magnetic order, or give one to a crystal that really has none."], "caution": "Some of these results are doubtful; see the notes after them.", "structure": {"cell": {"a": 6.101, "c": 7.499}, "sites": [["Rb", "1a", 0, 0, 0], ["Rb", "2d", "1/3", "2/3", 0.3401], ["Pb", "1b", 0, 0, 0.5], ["Np", "2d", "1/3", "2/3", 0.8365], ["O", "3e", 0.5, 0, 0], ["O", "6i", 0.1772, 0.8228, 0.6823]], "relaxed_in": "r²SCAN", "starting_structure": "a calculated one from the Alexandria database"}, "values": {"electron_mass_mₑ": 11, "electron_masses_by_direction_mₑ": {"in the ab plane": 7.8, "along c": "over 50"}, "electron_density_of_states_mass_mₑ": 11, "effective_density_of_conduction_states_at_300_K_per_cm3": 9.5e+20, "distance_to_the_next_conduction_band_of_its_spin_eV": 0.93, "hole_mass_mₑ": 18, "hole_masses_by_direction_mₑ": {"in the ab plane": 13, "along c": "over 50"}, "hole_density_of_states_mass_mₑ": 9.7, "effective_density_of_valence_states_at_300_K_per_cm3": 7.6e+20, "distance_to_the_next_valence_band_of_its_spin_eV": 0.51}, "ground_state": {"method": "r²SCAN", "program": "dft", "energy_above_hull_meV_per_atom": 41, "magnetic_order": "antiferromagnetic"}, "notes_on_the_results": {"notes": ["Electrons: 7.77 mₑ in the ab plane and 120 along c, with a harmonic mean of 11.3. Their density-of-states mass, with all bands and valleys, is 11.2 mₑ. At the edge's own wavevector, the next band of its spin lies 1.01 eV higher. Among the states within 0.1 eV of the edge, that vertical distance falls to about 0.93 eV.", "Holes: 13.1 mₑ in the ab plane and 67 along c, with a harmonic mean of 17.9. Their density-of-states mass, with all bands and valleys, is 9.72 mₑ. At the edge's own wavevector, the next band of its spin lies 0.61 eV lower. Among the states within 0.1 eV of the edge, that vertical distance falls to about 0.51 eV.", "The gap of these bands, 0.55 eV, is well under HSE06's, 1.02, so their edges may be other states than the real ones, or have other shapes.", "The magnetic cell is twice as large as the crystal's primitive cell. That folds the bands, so the next band can be the same one, brought from another wavevector."], "on_the_method": {"known_error": "We have no test on magnets or on bands as narrow as its electrons' and holes', whose masses depend strongly on the functional, and whose real carriers often hop as small polarons."}}, "run_times": {"this_property": ["r²SCAN single point with band energies, 4 runs (30 atoms, 72 k-points, spin-polarised): from 34 s (bands at 19 k-points) to 7.4 min (bands at 320 k-points) on 16 vCPUs, summing to 14 min.", "BoltzTraP2, band interpolation and Boltzmann transport (30 atoms, 4 bands, 82 irreducible k-points): 3 s on 4 vCPUs (AMD EPYC).", "Together these used 3.8 vCPU-hours."]}}